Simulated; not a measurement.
{"formula": "SmNiGa", "space_group": "Pnma", "property": "relaxed structure and formation energy", "method": {"name": "r²SCAN", "program": "our DFT code", "known_error": "On compounds of trivalent lanthanides with 4f in the core in our tests, it missed measured volumes by 1.5% and five formation enthalpies by 0.1 eV per atom on average. Its competing phases and elements may have used one too. Put on one zero, their energies agreed within 0.13 meV per atom in nine of ten, but about one magnetic run in fifty ended in another state."}, "notes": ["A learned potential took the relaxation's first steps, and DFT finished it. No distortion of lower symmetry was looked for, except any that an order of spins or orbitals brings, so the crystal may be unstable against one.", "The hull is built from a list of measured and predicted phases of these elements, in the same method. Most of those were relaxed by a learned potential and then loosely by DFT, which in a few left the potential's cell as it was.", "The states at the Fermi level are averaged over about 0.1 eV.", "Sm is calculated as trivalent, with its 4f electrons held in the core, so their moment and levels are left out. Its PAW file is pslibrary's, regenerated with an added f projector that was set by agreement with VASP.", "Holding 4f in the core leaves false steps in formation energy from one lanthanide to the next. The energy above the hull mostly cancels these steps. A frozen 4f shell overstates the lanthanides' contraction. In our r²SCAN tests against measured cells, insulators' volumes were typically 2% too large with Pr or Nd and 1 to 2% too small with Dy to Tm, against 0.5% too large with Y, La or Lu."], "values": {"formation_energy_eV_per_atom": -0.62, "energy_above_hull_meV_per_atom": 0, "band_gap_eV": 0.0, "states_at_fermi_level_per_eV_per_atom": 0.59, "unenhanced_sommerfeld_coefficient_mJ_per_K2_per_mol_of_atoms": 1.39, "density_g_per_cm3": 8.36, "volume_Å3_per_atom": 18.45, "magnetic_order_without_4f_moments": "none", "dimensions_of_bonding": 3, "is_polar": false, "nearest_neighbours_Å": {"Ni–Ga": 2.51, "Sm–Ni": 2.82}, "neighbours": {"Sm": "6 Ni at 2.82 to 3.30 Å, 6 Ga at 3.00 to 3.17 Å and 4 Sm (2 at 3.56 and 2 at 3.61 Å)", "Ni": "4 Ga (1 at 2.51, 2 at 2.53 and 1 at 2.61 Å) and 6 Sm at 2.82 to 3.30 Å", "Ga": "4 Ni (1 at 2.51, 2 at 2.53 and 1 at 2.61 Å) and 6 Sm at 3.00 to 3.17 Å"}, "shortest_distances_of_other_pairs_Å": {"Ga–Ga": 3.54, "Ni–Ni": 3.72}, "lowest_mixture_of_other_formulas": [{"formula": "Sm3Ni4Ga2", "space_group": "C2/m", "share_of_atoms": 0.6, "formation_energy_eV_per_atom": -0.531, "structure_is_by_analogy": true}, {"formula": "SmNiGa2", "space_group": "Cmmm", "share_of_atoms": 0.267, "formation_energy_eV_per_atom": -0.705, "structure_is_from": "the Materials Project"}, {"formula": "SmGa", "space_group": "Cmcm", "share_of_atoms": 0.133, "formation_energy_eV_per_atom": -0.726, "structure_is_from": "the Materials Project"}], "energy_above_that_mixture_meV_per_atom": -16}, "structure": {"cell": {"a": 7.033, "b": 4.399, "c": 7.157}, "sites": [["Sm", "4c", 0.026, 0.25, 0.1943], ["Ni", "4c", 0.3062, 0.25, 0.9125], ["Ga", "4c", 0.1768, 0.25, 0.5863]], "relaxed_in": "r²SCAN", "before_relaxation": {"source": "a calculated one from the Materials Project", "space_group": "Pnma", "cell": {"a": 7.016, "b": 4.388, "c": 7.182}, "sites": [["Sm", "4c", 0.0266, 0.25, 0.1931], ["Ni", "4c", 0.3022, 0.25, 0.9098], ["Ga", "4c", 0.1743, 0.25, 0.5841]]}}, "notes_on_the_results": {"notes": ["The formation energy is relative to rhombohedral Sm, ferromagnetic fcc Ni and α-Ga.", "Another structure of this formula, one built by analogy with a form of LaNiGa, in space group P2_1/c, lies 15 meV per atom above the crystal.", "The relaxed crystal is itself among the listed phases, one from the Materials Project, and the Materials Project or the COD lists a sample in its space group.", "No lower state came from starting with parallel or opposed spins."]}, "run_times": {"relaxation_and_ground_state": ["The learned potential PET-OMat, first guess at the structure, which DFT may not use (12 atoms): 9 s on 4 vCPUs (AMD EPYC).", "Our DFT code, r²SCAN single point, 10 runs (12 atoms): from 11 s (144 k-points, light settings) to 44 s (144 k-points, spin-polarised, light settings) on 4 vCPUs, summing to 3.8 min.", "Our DFT code, r²SCAN single point, 3 runs (spin-polarised, light settings): from 7 s (12 atoms, 144 k-points) to 26 s (24 atoms, 96 k-points) on 16 vCPUs (AMD EPYC), summing to 54 s.", "Our DFT code, r²SCAN relaxation (12 atoms, 168 k-points, 7 steps): 45 s on 4 vCPUs (Intel Xeon Platinum 8488C).", "Our DFT code, r²SCAN single point with band energies (12 atoms, 192 k-points, bands at 198 k-points): 23 s on 4 vCPUs (AMD EPYC 9R45).", "Together these used 35 vCPU-minutes."]}}